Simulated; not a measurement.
{"formula": "CuMg2Ta2O8", "space_group": "C2/c", "property": "band gap and magnetic moments under pressure", "method": {"name": "r²SCAN, from cells of slightly less and more volume with the shape and atoms relaxed, at 0 K", "program": "dft", "known_error": "In our tests of r²SCAN on nine mostly stiff crystals without moments, the gap's dE/d ln V was on average 1.0 eV from the measured one and its dE/dP 7 meV per GPa, though a soft crystal's error per GPa can be many times that, and those tests say nothing of a magnet's slopes."}, "notes": ["The slopes leave out spin–orbit coupling, which can change them.", "The remaining notes are on the crystal's structure and ground state.", "r²SCAN can choose the wrong magnetic order, or give one to a crystal that really has none."], "caution": "Some of these results are doubtful; see the notes after them.", "values": {"gap_slope_with_pressure_meV_per_GPa": -17.1, "gap_slope_with_log_volume_eV": 2.35, "least_direct_gap_slope_with_log_volume_eV": 2.41, "log_moment_slope_with_log_volume": -0.06, "hydrostatic_bulk_modulus_GPa": 138}, "structure": {"cell": {"a": 18.887, "b": 5.979, "c": 5.105, "beta": 91.67}, "sites": [["Cu", "4e", 0, 0.1477, 0.25], ["Mg", "8f", 0.2282, 0.1416, 0.2453], ["Ta", "8f", 0.1155, 0.3362, 0.7335], ["O", "8f", 0.0574, 0.132, 0.5632], ["O", "8f", 0.0716, 0.3888, 0.0667], ["O", "8f", 0.1869, 0.398, 0.4492], ["O", "8f", 0.1906, 0.1453, 0.8759]], "relaxed_in": "r²SCAN", "starting_structure": "a calculated one from the Materials Project"}, "ground_state": {"method": "r²SCAN", "program": "dft", "energy_above_hull_meV_per_atom": 65, "band_gap_eV": 0.94, "band_gap_with_spin_orbit_eV": 0.93, "magnetic_order": "ferromagnetic", "kind_of_order_is_decided_in_this_method": false}, "notes_on_the_results": {"notes": ["With 2% less and more volume (steps of 0.02 in ln V), and the shape and atoms relaxed, in the same magnetic order, the pressure changes by +2.93 and −2.59 GPa, which is a bulk modulus of 138 GPa. Each 1% of volume changes a by 0.41%, b by 0.34% and c by 0.26%, and the angles too.", "The r²SCAN gap changes by −50 meV when squeezed and by +44 meV when stretched, so dE/d ln V is 2.35 eV and dE/dP is −17.1 meV per GPa.", "The least direct gap changes by −51 meV when squeezed and by +45 meV when stretched, so its dE/d ln V is 2.41 eV and its dE/dP is −17.5 meV per GPa.", "The integral of the spin density's size, which is 0.08 μB per atom, changes by +0.11% when squeezed and by −0.12% when stretched, so d ln m/d ln V is −0.06. The net moment doesn't change.", "In this method a strain lowers the structure's energy, so it is mechanically unstable, and these results are for it with its symmetry kept.", "The remaining notes are on the crystal's structure and ground state.", "The magnetic order is undecided, since the lowest states are too close to rank with confidence.", "Without a U, the gap in r²SCAN of a compound with moments on an open d shell can be several times too narrow."]}, "run_times": {"this_property": ["r²SCAN relaxation in a fixed cell, 7 runs (26 atoms, 128 k-points, spin-polarised): from 40 s to 2.3 min (both of those: 6 steps) on 16 vCPUs, summing to 8.8 min.", "r²SCAN single point with band energies, 3 runs (26 atoms, 128 k-points, bands at 61 k-points, spin-polarised): 25 to 54 s each on 16 vCPUs, summing to 1.8 min.", "Together these used 2.8 vCPU-hours."]}}